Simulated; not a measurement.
{"formula": "Ge3N4", "space_group": "P31c", "property": "vacancy", "of": {"defect": "Ge vacancy", "site": ["Ge", "6c", 0.0823, 0.5115, 0], "charge": 0}, "method": {"name": "r²SCAN supercell, relaxed in a fixed cell", "program": "dft", "known_error": "In 25 pure metals the vacancy's energy was 0.3 eV from the measured one on average and up to 1.1 eV off, and five vacancies other than O's in compounds with a gap were 0.2 to 1.1 eV too low; no alloy or metallic compound was checked, and of magnetic compounds only two oxides, whose O vacancies were 0.3 and 0.9 eV too high."}, "notes": ["It is in a supercell of 84 atoms that repeats every 10.1 Å.", "In the compound the chemical potential of Ge is at most its element's, and wherever it is lower, the vacancy costs less by as much.", "Only the neutral defect was calculated, though in a crystal with a gap a charged one may cost less.", "An element's sites are numbered in the order in which the structure lists them.", "The remaining notes are on the crystal's structure and ground state.", "The gap in r²SCAN is typically 20 to 30% too narrow, by our tests."], "structure": {"cell": {"a": 8.215, "c": 5.94}, "sites": [["Ge", "6c", 0.0823, 0.5115, 0], ["Ge", "6c", 0.0859, 0.8326, 0.2963], ["N", "2a", 0, 0, 0.2972], ["N", "2b", "1/3", "2/3", 0.9391], ["N", "6c", 0.0032, 0.6835, 0.0428], ["N", "6c", 0.0447, 0.3884, 0.2722]], "relaxed_in": "r²SCAN", "starting_structure": "a calculated one from the Materials Project"}, "values": {"formation_energy_with_its_atom_put_in_its_element_eV": 6.49, "element_as": "Ge (space group Fd-3m)", "change_of_net_moment_muB": 0.0}, "ground_state": {"method": "r²SCAN", "program": "dft", "energy_above_hull_meV_per_atom": 0, "magnetic_order": "none"}, "notes_on_the_results": {"notes": ["Of the sites that DFT relaxed, the cheapest is Ge1. With no atom moved, it would take 11.48 eV in a run without spin, and perhaps far less with spin.", "Relaxing moves the nearest atoms: 4 N by 0.02 to 0.61 Å inwards. That counts only the distance from the site, and the whole move is up to 2.06 Å. The distances that shorten by 0.4 Å or more, to under 3.6 Å, are 2 N–N from 2.90 to 1.29 Å, 1 Ge–Ge from 3.21 to 2.77 Å, 1 Ge–N from 3.28 to 2.69 Å, 2 Ge–N from 4.57 to 2.91 Å, 1 N–N from 3.06 to 2.34 Å, 1 Ge–N from 3.64 to 3.24 Å and 2 more, which may include new bonds.", "The crystal's gap in r²SCAN is 2.77 eV, and the vacancy leaves 2.0 electrons in it, about 0.5 eV above the valence band. Its empty levels lie down to about 0.3 eV under the conduction band.", "A learned potential (PET-OMat) gave DFT its first guesses. It also pushed the atoms around this vacancy to look for other minima, and the lowest that it reached in that way led DFT to a higher form. 12 further starting structures for DFT had a new bond or two between the vacancy's anions. One of those gave the lowest form. Also relaxed: Ge1 from a pushed guess, 0.37 eV higher (its largest move is N's 2.19 Å and its shortest new contact is N–N at 1.28 Å); Ge2 from a starting structure with bonded anions, 0.38 eV higher (its largest move is N's 2.05 Å, its shortest new contact is N–N at 1.30 Å and its highest filled level lies about 0.5 eV above the valence band); Ge2 from a pushed guess, 0.99 eV higher (its largest move is N's 2.01 Å, its shortest new contact is N–N at 1.31 Å and its highest filled level lies about 0.4 eV above the valence band); Ge2 from a starting structure with bonded anions, 1.62 eV higher; Ge1 from a starting structure with bonded anions, 1.75 eV higher; Ge1 from a starting structure with bonded anions, 2.22 eV higher; Ge2 from the undistorted crystal, 2.37 eV higher; Ge2 from a starting structure with bonded anions, 2.59 eV higher; Ge1 from the undistorted crystal, 2.81 eV higher; Ge2 from a starting structure with bonded anions, 2.93 eV higher; Ge1 from a starting structure with bonded anions, 3.06 eV higher; Ge1 from a starting structure with bonded anions, 3.15 eV higher."]}, "run_times": {"this_property": ["The learned potential PET-OMat, relaxations of a supercell with a vacancy (83 atoms, 2 defect positions): 2.0 min on 16 vCPUs (AMD EPYC).", "r²SCAN relaxation in a fixed cell, 20 runs (2×2×2 k-mesh): from 40 s (84 atoms, 5 steps) to 2.8 min (83 atoms, 30 steps) on 16 vCPUs, summing to 36 min.", "r²SCAN single point, 35 runs (83 atoms): from 31 s (2×2×2 k-mesh) to 94 s (2×2×2 k-mesh, spin-polarised) on 16 vCPUs (AMD EPYC), summing to 33 min.", "r²SCAN single point, 2 runs (28 atoms): 10 s (24 k-points) and 45 s (81 k-points) on 4 vCPUs.", "Together these used 19 vCPU-hours.", "Its runs, timed or not, include those on the perfect crystal, but not any shared ones behind its element's energy."]}}